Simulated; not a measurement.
{"material": "amorphous B₇₈C₁₃H₉ at 2.095 g/cm³", "nominal_atomic_percent": {"B": 78.0, "C": 13.0, "H": 9.0}, "how_its_cells_were_made": "Learned potentials (NEPs) cooled 6 melts of about 107 atoms (starting temperature 2300 to 3000 K) at 5.6 to 21 K/ps, at the stated density. Of several coolings of each, the amorphous one of lowest energy was annealed by the learned potential PET-MAD. The amorphous ones were 6 from NEP89. VASP, in r²SCAN+rVV10 without spin, then relaxed each glass's atoms at 0 K. Springs hindered gas molecules from forming while it was hot. The density is an input. So fast a quench leaves far more dangling bonds than a real film has, and the composition may really crystallise or unmix.", "cell": "Number 3 of 6. One cell's values scatter about the glass's.", "atoms_in_the_cell": {"B": 84, "C": 14, "H": 10}, "structure": {"method": "A learned potential's quench, last relaxed in r²SCAN+rVV10 by our DFT code.", "cubic_cell_side_angstrom": 9.513, "positions_angstrom": {"B": [[4.67, 5.55, 3.55], [6.63, 6.29, 9.1], [8.02, 9.16, 0.48], [1.77, 7.56, 7.3], [3.04, 0.97, 0.92], [5.48, 0.04, 8.24], [4.79, 0.42, 5.05], [6.44, 1.87, 2.05], [0.2, 3.89, 1.35], [8.35, 6.18, 7.02], [4.48, 9.5, 6.64], [0.01, 0.79, 0.61], [4.93, 8.9, 3.61], [4.77, 8.02, 7.51], [5.37, 3.99, 3.99], [0.67, 0.14, 3.44], [1.41, 5.1, 1.62], [2.99, 8.58, 1.0], [1.07, 0.53, 8.72], [7.86, 7.68, 2.31], [6.56, 2.76, 3.61], [4.91, 6.08, 1.91], [7.94, 1.53, 7.81], [9.17, 8.12, 3.41], [6.07, 0.12, 2.3], [6.62, 5.73, 1.34], [9.22, 6.04, 9.03], [7.96, 1.38, 0.05], [4.53, 0.85, 9.37], [1.16, 6.46, 0.51], [3.8, 3.32, 3.7], [9.45, 1.84, 8.78], [4.2, 1.38, 7.82], [8.7, 4.48, 9.47], [4.99, 3.09, 2.22], [5.23, 5.1, 8.7], [6.65, 4.65, 0.01], [0.13, 4.64, 7.93], [5.23, 4.48, 1.1], [2.85, 0.46, 8.73], [0.71, 1.53, 1.95], [7.44, 2.14, 6.31], [0.98, 8.26, 2.42], [1.36, 5.93, 8.32], [3.91, 5.6, 0.35], [3.46, 1.93, 2.63], [6.17, 3.13, 5.42], [5.97, 7.3, 0.95], [0.32, 8.8, 7.75], [3.12, 8.53, 7.48], [0.1, 1.04, 7.32], [4.99, 6.89, 8.95], [4.41, 3.25, 5.37], [8.33, 8.29, 8.52], [9.25, 9.17, 4.81], [4.22, 7.33, 0.87], [4.17, 8.47, 8.99], [4.12, 0.14, 2.25], [7.96, 5.71, 3.67], [3.42, 1.82, 4.82], [7.21, 4.26, 4.26], [0.48, 3.36, 9.13], [8.21, 9.42, 7.19], [7.82, 8.23, 4.35], [1.22, 6.36, 6.25], [7.47, 3.24, 0.13], [7.28, 1.22, 3.4], [9.2, 5.57, 1.24], [9.06, 1.5, 3.34], [7.76, 0.06, 5.59], [0.69, 3.0, 7.51], [8.36, 3.0, 3.65], [3.5, 0.38, 3.78], [6.52, 1.4, 5.03], [9.07, 2.48, 5.27], [2.92, 0.67, 6.98], [6.42, 9.43, 4.29], [0.31, 8.73, 0.04], [1.81, 3.59, 0.76], [1.41, 9.47, 5.12], [0.63, 8.07, 6.16], [7.15, 0.15, 8.55], [4.94, 1.39, 1.44], [7.84, 3.73, 5.86]], "C": [[7.95, 6.09, 2.16], [7.67, 2.39, 1.29], [2.05, 1.29, 5.78], [2.34, 5.21, 0.17], [6.88, 8.51, 1.51], [0.79, 2.1, 6.23], [2.22, 2.12, 1.6], [8.53, 6.82, 4.58], [2.18, 9.04, 3.86], [9.22, 6.81, 5.89], [7.94, 6.81, 8.36], [8.93, 2.75, 2.16], [1.45, 7.96, 1.0], [8.46, 4.65, 6.87]], "H": [[4.82, 7.72, 3.64], [3.78, 3.99, 6.05], [4.1, 6.03, 4.48], [2.26, 7.93, 3.73], [2.95, 4.14, 3.53], [4.35, 2.56, 7.81], [5.25, 7.23, 6.75], [1.92, 5.67, 5.57], [4.91, 4.62, 7.67], [1.85, 5.43, 2.68]]}}, "density": {"method": "It's an input.", "g_per_cm3": 2.1}, "pressure": {"method": "The static pressure at that density, in r²SCAN+rVV10 by our DFT code.", "known_error": "It was within 1.5 GPa of VASP's in 19 films. It depends on the quench, and isn't a prediction of a deposited film's stress.", "gpa": -2.2}, "thermal_conductivity": {"method": "Calculated by the harmonic theory of Allen and Feldman, in r²SCAN+rVV10 without spin, by our plane-wave PAW DFT code. That relaxed the cell's atoms again at its volume, to 0.003 eV/Å, and found its force constants by perturbation theory, at 500 eV and the k-point (¼, ¼, ¼). They were interpolated to 4×4×4 wavevectors, with the long-ranged forces of the Born charges. A mode's diffusivity sums its couplings to the others by the heat flux, and we gave that sum's delta function a Gaussian's standard deviation of 2.1 meV, which is four spacings of the lower half of the modes. The modes have Bose–Einstein statistics, and the structure is frozen at every temperature. Anharmonicity, the long free paths of sound waves, any electrons' heat and a film's interfaces are left out.", "known_error": "It failed its check, and can read far too low. For 17 films of silicon nitride, silicon and carbon at room temperature, it gave a median 0.7 of the measured value, and 0.4 to 1.0 for eight in ten. It told them apart no better than one constant does. Hydrogenated silicon came out at a third of the measured value, and a bulk diamond-like carbon at under a tenth. Three carbon films read 0.8 to 1.5 at room temperature, and 0.4 to 0.9 at 100 K.", "cautions": ["Some of these results are doubtful; see the notes after them."], "at_300_k_w_per_m_k": 1.21, "along_x_y_and_z_at_300_k_w_per_m_k": [1.23, 1.17, 1.23], "by_temperature_w_per_m_k": {"100 K": 0.375, "150 K": 0.639, "200 K": 0.872, "250 K": 1.06, "300 K": 1.21, "400 K": 1.41, "500 K": 1.53, "600 K": 1.6}, "notes_on_the_results": {"cautions": ["In this cell, halving or doubling the Gaussian changes the value at 100 K by 29%."]}}, "dielectric_response": {"method": "Perturbation theory in r²SCAN+rVV10 by our DFT code, on a shifted 2×2×2 mesh, with the ions' part from the harmonic modes at Γ. One soft mode can dominate that part in a cell.", "known_error": "These weren't checked against measurements, and defect levels in a quenched cell's gap can inflate them. In 16 cells the electronic constant was a median 7% above that of a method in VASP, and the static one 11%.", "electronic_dielectric_constant": 11.0, "static_dielectric_constant": 15.2, "mean_born_charges_e": {"B": 0.22, "C": -1.16, "H": -0.2}}, "run_times": ["r²SCAN+rVV10 relaxation, perturbation theory with a field and Allen–Feldman sums in our DFT code (108 atoms): 377 s on 16 vCPUs (AMD EPYC)."]}